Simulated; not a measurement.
{"formula": "FePd5Au4", "space_group": "P4/mmm", "property": "Mössbauer parameters", "of": {"nucleus": "197Au"}, "method": {"name": "r²SCAN", "program": "dft", "known_error": "Those of linear gold(I) were 11 to 38% too small, and those of square-planar gold(III) up to 1.9 mm/s off, most of all where the measured one is near zero. These runs use the DFT code's usual PAW data, as the ground state did."}, "notes": ["The hyperfine field rests on the calculated magnetic order, leaves out its orbital and dipolar parts, which can be as large, and isn't given as a value. It has hardly been tested at this nucleus, and may be several times off.", "Spin–orbit coupling is left out, which can move the gradients at and beside Au. In our tests it moved some heavy elements' by next to nothing, and Bi's in Bi₂Se₃ by over half.", "The gradients are those of the magnetic state, whose order, uneven filling of the orbitals or slight distortion can give a site a gradient or an asymmetry that the structure's symmetry forbids.", "The remaining notes are on the crystal's structure and ground state.", "r²SCAN puts the magnetic metals Cr, Fe and Co too low in energy beside many of their compounds, so one that has been made can seem unstable, most of all where that element is among its competing phases.", "r²SCAN can give a metal moments that are too large, or that the real one lacks, and can choose the wrong order."], "caution": "Some of these results are doubtful; see the notes after them.", "values": {"sites": {"Au1": {"isomer_shift_mm_per_s": null, "quadrupole_splitting_mm_per_s": 0.14, "Vzz_1e21_V_per_m2": 1.35, "asymmetry": 0, "Vzz_axis": "along c", "contact_hyperfine_field_T": null}, "Au2": {"isomer_shift_mm_per_s": null, "quadrupole_splitting_mm_per_s": -0.14, "Vzz_1e21_V_per_m2": -1.36, "asymmetry": 0, "Vzz_axis": "along c", "contact_hyperfine_field_T": null}}}, "structure": {"cell": {"a": 2.879, "c": 18.994}, "sites": [["Fe", "1a", 0, 0, 0], ["Pd", "1d", 0.5, 0.5, 0.5], ["Pd", "2h", 0.5, 0.5, 0.0846], ["Pd", "2h", 0.5, 0.5, 0.2938], ["Au", "2g", 0, 0, 0.1912], ["Au", "2g", 0, 0, 0.397]], "relaxed_in": "r²SCAN", "starting_structure": "a calculated one from the Alexandria database"}, "ground_state": {"method": "r²SCAN", "program": "dft", "energy_above_hull_meV_per_atom": 11, "magnetic_order": "antiferromagnetic", "kind_of_order_is_decided_in_this_method": false}, "notes_on_the_results": {"notes": ["The parameters are for atoms at rest. Velocities are for the γ ray of 77.3 keV. The splitting has the sign of eQVzz, for the ground level's tabulated quadrupole moment Q of +547 mb (Stone, IAEA, INDC(NDS)-0833, 2021). A site's number counts its element's sites in the structure's order.", "At Au1 the isomer shift comes out as +0.44 mm/s.", "At Au1 the calculation gives a contact hyperfine field of size 23.4 T.", "At Au2 the isomer shift comes out as +0.27 mm/s.", "At Au2, a coarser mesh of k-points changes the quadrupole splitting by 0.01 mm/s.", "At Au2 the calculation gives a contact hyperfine field of size 0.6 T.", "By Löwdin's projections in the DFT code, Au1's d orbitals hold 9.74 electrons, and dxy + dx²−y² − (dxz + dyz)/2 − dz² is 0.00, with z along the axis of Vzz; Au2's d orbitals hold 9.73 electrons, and dxy + dx²−y² − (dxz + dyz)/2 − dz² is −0.01, with z along the axis of Vzz. These counts move charge from anions to cations, so they compare only between sites with like neighbours, and to about 0.03 electron. A positive imbalance makes Vzz more positive, but uneven p orbitals, which aren't counted, often outweigh it.", "The isomer shift is against a source in Pt, from the density at the nucleus by a straight line that is fitted to the measured shifts of 12 sites. It misses those by nearly a fifth of their range, so the shift isn't given as a value.", "The remaining notes are on the crystal's structure and ground state.", "The magnetic order is undecided, since the lowest states are too close to rank with confidence."]}, "run_times": {"this_property": ["r²SCAN single point with electric field gradients (20 atoms, 648 k-points, spin-polarised): 2.1 min on 16 vCPUs (Intel Xeon).", "r²SCAN single point with electric field gradients on a coarser k-mesh as a check (20 atoms, 288 k-points, spin-polarised): 1.7 min on 16 vCPUs (Intel Xeon).", "r²SCAN single point (20 atoms, 288 k-points, spin-polarised): 65 s on 16 vCPUs (AMD EPYC).", "Together these used 78 vCPU-minutes."]}}